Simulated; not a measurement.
{"formula": "Ca8AgZn2", "space_group": "C2/m", "property": "plasma frequency and Fermi velocity", "method": {"name": "r²SCAN", "program": "The DFT code and BoltzTraP2 26.3.1", "known_error": "In our tests on 28 metals, its plasma frequencies missed the measured ones by 13% in the median and were mostly too high, most of all in the magnets Fe and FeSn, at 1.7 and 2.6 times the measured."}, "notes": ["BoltzTraP2 interpolated the bands from 5506 irreducible k-points. The sums over the Fermi surface are at 300 K, without spin–orbit coupling. The plasma frequency is Drude's, unscreened. All electrons are taken to have one mean free path λ, which isn't calculated. Correlations that make electrons heavier are left out.", "These are the figures of the magnetic order that is given, and can change much with that order."], "values": {"plasma_frequency_eV": 1.95, "rms_fermi_velocity_1e5_m_per_s": 2.4, "resistivity_times_mean_free_path_1e-16_ohm_m2": 33.6, "lowest_plasma_frequency_eV": 1.66, "highest_plasma_frequency_eV": 2.13, "resistivity_times_mean_free_path_along_best_axis_1e-16_ohm_m2": 28.6, "resistivity_times_mean_free_path_along_worst_axis_1e-16_ohm_m2": 44.0}, "structure": {"cell": {"a": 18.903, "b": 5.292, "c": 7.384, "beta": 106.96}, "sites": [["Ca", "4i", 0.0951, 0, 0.4509], ["Ca", "4i", 0.1682, 0, 0.9687], ["Ca", "4i", 0.2949, 0, 0.682], ["Ca", "4i", 0.4671, 0, 0.2095], ["Ag", "2a", 0, 0, 0], ["Zn", "4i", 0.3154, 0, 0.2877]], "relaxed_in": "r²SCAN", "starting_structure": "a calculated one from the Alexandria database"}, "ground_state": {"method": "r²SCAN", "program": "dft", "energy_above_hull_meV_per_atom": 34, "magnetic_order": "antiferromagnetic", "kind_of_order_is_decided_in_this_method": false}, "notes_on_the_results": {"notes": ["The plasma frequency is 2.13 eV along b, 2.03 at 8° from the normal to the bc plane and 1.66 at 8° from c, with a root mean square of 1.95. On their own k-mesh, these sums have 0.81 states per eV and atom at the Fermi level.", "The resistivity times λ is 28.6 × 10⁻¹⁶ Ω m² along b, 31.7 at 7° from a and 44.0 at 7° from the normal to the ab plane, with a harmonic mean of 33.6.", "The remaining notes are on the crystal's structure and ground state.", "The magnetic order is undecided, since the lowest states are too close to rank with confidence. Each spin is spread over several atoms or lies between them. The spin density's absolute value adds up to 1.81 μB per formula unit, and the moments within atomic spheres, without their signs, to 0.27. The state that counts as parallel spins has a net moment of 0.69 μB per formula unit, though part of that state's own spin density is opposed, so that its absolute value adds up to 0.90. DFT often gives a metal weak moments that the real one lacks, so this one's may not be real."]}, "run_times": {"this_property": ["r²SCAN single point with band energies, 24 runs (22 atoms, 144 k-points, spin-polarised): from 2.6 min (bands at 36 k-points) to 18 min (bands at 453 k-points) on 16 vCPUs (Intel Xeon), summing to 2.7 h.", "BoltzTraP2, band interpolation and Boltzmann transport, 5 runs (22 atoms, 26 bands): from 3 s (36 irreducible k-points) to 34 s (1,815 irreducible k-points) on 4 vCPUs, summing to 53 s.", "BoltzTraP2, band interpolation and Boltzmann transport (22 atoms, 26 bands, 5,506 irreducible k-points): 1.7 min on 32 vCPUs (AMD EPYC).", "Together these used 44 vCPU-hours."]}}